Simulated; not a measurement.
{"formula": "MnSnWO6", "space_group": "P-31c", "property": "Bader charges", "method": {"name": "r²SCAN+U (U = 1.7 eV on Mn and 3 eV on W), with Bader's analysis of the density", "program": "our DFT code", "known_error": "In our tests on over 100 crystals, our DFT code's and VASP's mean charges of an element differed by 0.01 e in the median, and by about 0.3 e at most, in perchlorates, where our DFT code's match a calculation with all the electrons."}, "notes": ["A Bader charge is not an oxidation state: in a salt it's usually smaller, and in an alloy it also counts how the atoms share the space.", "Our own script averages the atoms' charges, and gives any maximum of the density on a bond between two like atoms of a non-metal or metalloid to those atoms.", "The values leave out spin–orbit coupling.", "The remaining notes are on the crystal's structure and ground state.", "In our tests on oxides of divalent Mn or Ni, the gap in r²SCAN with a U was mostly too narrow, by up to 1.8 eV.", "r²SCAN+U can choose the wrong magnetic order, or give one to a crystal that really has none."], "structure": {"cell": {"a": 5.237, "c": 9.179}, "sites": [["Mn", "2b", 0, 0, 0], ["Sn", "2c", "1/3", "2/3", 0.25], ["W", "2d", "2/3", "1/3", 0.25], ["O", "12i", 0.0192, 0.367, 0.6341]], "relaxed_in": "r²SCAN+U (U = 1.7 eV on Mn and 3 eV on W)", "starting_structure": "a calculated one from the Alexandria database"}, "values": {"mean_charges_e": {"Mn": 1.63, "Sn": 2.59, "W": 3.21, "O": -1.24}, "mean_basin_volumes_Å3": {"Mn": 10.6, "Sn": 9.9, "W": 8.5, "O": 13.3}}, "ground_state": {"method": "r²SCAN+U", "program": "our DFT code", "energy_above_hull_meV_per_atom": 155, "magnetic_order": "antiferromagnetic"}, "run_times": {"this_property": ["Our DFT code, r²SCAN+U single point with Bader charges (18 atoms, 196 k-points, spin-polarised): 18 s on 16 vCPUs (AMD EPYC)."]}}